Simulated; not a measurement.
{"formula": "Ti2Co5GaB2", "space_group": "P4/mbm", "property": "orbital make-up of the electronic states", "method": {"name": "r²SCAN, with Löwdin's projections of the states", "program": "our DFT code", "known_error": "In our tests on 61 crystals, our DFT code and VASP agreed within 0.05 eV on a centre and 1 point on a share nine times in ten, but another choice of orbitals often changes a share by 10 to 60% of itself, and typically moves a centre by 0.1 eV, or by 0.3 for an early metal's d and 0.7 for a metal's p."}, "notes": ["Our DFT code projects the states on free atoms' orbitals, made orthogonal by Löwdin's method, and our own script averages over energy, so counts and shares are approximate.", "A shell's centre is the mean energy of the middle 80% of its filled states, over all its element's atoms, and its marks are the means around their 10% and 90% points. Its count includes its share of the bonds, so a formally empty shell has one too.", "Energies are from the Fermi level, and states are counted down to −12 eV, or −17 for Ti 3d, Ga 4s, Ga 4p and B 2p. A shell may have gaps between its marks, so its centre is a mean and needn't be a level. Weight in a distant band can pull a mark far out, and the centre too.", "Densities of states are of both spins, and are converged to about 5%, except beside narrow peaks and in dips. Those at the Fermi level are averaged over about 0.1 eV, so beside a steep edge they take in its tail.", "The rest of the states lies in shells that aren't named, such as most elements' outer s, or in no orbital, as between the atoms. Most metals' empty p shells aren't projected on, so their neighbours' counts and shares take in part of that weight.", "The remaining notes are on the crystal's structure and ground state.", "r²SCAN puts the magnetic metals Cr, Fe and Co too low in energy beside many of their compounds, so one that has been made can seem unstable, most of all where that element is among its competing phases.", "r²SCAN can give a metal moments that are too large, or that the real one lacks, and can choose the wrong order."], "structure": {"cell": {"a": 8.467, "c": 2.913}, "sites": [["Ti", "4g", 0.1754, 0.6754, 0], ["Co", "2c", 0, 0.5, 0.5], ["Co", "8j", 0.0701, 0.2203, 0.5], ["Ga", "2a", 0, 0, 0], ["B", "4g", 0.3791, 0.8791, 0]], "relaxed_in": "r²SCAN", "starting_structure": "a calculated one from the Alexandria database"}, "values": {"filled_shells": {"Ti 3d": {"electrons_per_atom": 2.8, "centre_eV": -2.7, "lower_mark_eV": -5.7, "upper_mark_eV": -0.8}, "Co 3d": {"electrons_per_atom": 7.9, "centre_eV": -2.46, "lower_mark_eV": -4.6, "upper_mark_eV": -1.1}, "Ga 4s": {"electrons_per_atom": 1.2, "centre_eV": -7.74, "lower_mark_eV": -10.1, "upper_mark_eV": -4.7}, "Ga 4p": {"electrons_per_atom": 2.6, "centre_eV": -4.03, "lower_mark_eV": -7.8, "upper_mark_eV": -1.6}, "B 2p": {"electrons_per_atom": 2.7, "centre_eV": -4.69, "lower_mark_eV": -7.0, "upper_mark_eV": -2.1}}, "states_at_the_fermi_level_per_eV_per_atom": 0.4, "mean_states_per_eV_per_atom_in_ranges_from_the_fermi_level": {"−1.5 to 0 eV": 0.76, "−0.3 to 0 eV": 0.38, "0 to 0.3 eV": 0.49, "0 to 1.5 eV": 0.84}, "shares_at_the_fermi_level_percent": {"Co 3d": 50, "Ti 3d": 33, "B 2p": 5, "Ga 4p": 3, "the rest": 9}, "states_at_the_fermi_level_per_eV_per_atom_of_its_element": {"Ti 3d": 0.66, "Co 3d": 0.41, "Ga 4s": 0.018, "Ga 4p": 0.11, "B 2p": 0.1}}, "ground_state": {"method": "r²SCAN", "program": "our DFT code", "energy_above_hull_meV_per_atom": 51, "magnetic_order": "ferromagnetic"}, "notes_on_the_results": {"notes": ["Within 1.5 eV of the Fermi level the density of states, per eV and atom and averaged over about 0.1 eV, is highest (1.77) at the lower end of that range. Within 1.5 eV of the Fermi level it is lowest (0.31) at −0.30 eV."]}, "run_times": {"this_property": ["Our DFT code, r²SCAN single point with density of states, 2 runs (20 atoms, 1,408-point k-mesh for the density of states, spin-polarised): 2.0 min (300 k-points) and 3.5 min (882 k-points) on 16 vCPUs."]}}